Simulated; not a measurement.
{"formula": "FrLiF2", "space_group": "C2/c", "property": "refractive index and optical absorption", "method": {"name": "r²SCAN by independent particles, moved to HSE06's gap, without excitons, local fields, phonons or spin–orbit coupling", "program": "dft", "known_error": "In our tests on 54 crystals with direct gaps over 1.2 eV, it missed the refractive index measured below the gap by 3% on average, while Abbe numbers were about a quarter too high, and absorption near the edge was often only half the measured."}, "notes": ["The onsets rest on HSE06's gap, which is too narrow in such halides, and leave out excitons, which lower a real edge and so take back part of that error. In our tests on five, that gap lay from 1.5 eV under the measured edge of absorption to 0.3 above it.", "The remaining notes are on the crystal's structure and ground state.", "Nearly all the compounds of Fr from which the hull is built are copies of like elements' compounds, so a missing competing phase is likelier than usual.", "The gap of a halide in r²SCAN is typically 25 to 35% too narrow, by our tests.", "With spin–orbit coupling a gap in r²SCAN is usually too narrow, so it needn't be nearer the real one than the gap without."], "caution": "Some of these results are doubtful; see the notes after them.", "structure": {"cell": {"a": 6.103, "b": 11.933, "c": 8.248, "beta": 91.46}, "sites": [["Fr", "8f", 0.2455, 0.093, 0.4301], ["Li", "8f", 0.2487, 0.2031, 0.8616], ["F", "4e", 0, 0.3269, 0.25], ["F", "4e", 0, 0.8448, 0.25], ["F", "8f", 0.2401, 0.3551, 0.928]], "relaxed_in": "r²SCAN", "starting_structure": "a guess, made by putting other elements into another crystal's structure, with its cell estimated from like compounds, by learned potentials and a fit to DFT's volumes"}, "values": {"refractive_index_at_long_wavelengths": 1.54, "electronic_permittivity": 2.37, "refractive_index_at_589_nm": 1.55, "refractive_index_at_589_nm_by_polarisation": {"at 5° from c": 1.54, "nearly perpendicular to the bc plane": 1.55, "along b": 1.56}, "birefringence_at_long_wavelengths": 0.012, "birefringence_at_589_nm": 0.012, "abbe_number": 78, "onset_of_direct_absorption_at_1_per_μm_eV": 7.73, "onset_above_band_gap_eV": 0.1, "onset_of_direct_absorption_at_10_per_μm_eV": 8.74, "direct_absorption_at_589_nm_per_μm": 0, "efficiency_of_an_ideal_solar_cell_0.5_μm_thick_by_direct_absorption_percent": 0.0}, "ground_state": {"method": "r²SCAN", "program": "dft", "energy_above_hull_meV_per_atom": 0, "magnetic_order": "none"}, "notes_on_the_results": {"notes": ["Every transition is moved up by 1.08 eV, which makes the least direct gap 7.67 eV, as in HSE06. The band gap in HSE06 is 7.63 eV, and without phonons nothing is absorbed between the two.", "The transition across r²SCAN's least direct gap, at Γ, is allowed: its Kane energy 2|p|²/m is 2.11 eV, as a mean over polarisations. Another strong transition lies only 0.07 eV higher, and isn't counted.", "Some polarisation reaches 1 per μm at 7.68 eV, and at 7.86 eV all of them do, a spread of 0.19 eV. The first polarisation lies at 7° from c and the last along b, 90° apart.", "Up to 15 eV, the mean ε₂, smoothed by 0.1 eV, has peaks of 2.0 at 10.3 eV and 4.7 at 13.8 eV.", "Spin–orbit coupling, which is left out, narrows the least direct gap by 0.31 eV, and may move the onsets by as much."]}, "run_times": {"this_property": ["HSE06 single point with band energies (16 atoms, 3×3×3 k-mesh, bands at 8 k-points): 28 s on 16 vCPUs (Intel Xeon).", "r²SCAN single point with independent-particle optics, 2 runs (16 atoms, 60 k-points): 44 s (1 k-point for the optics, 43 empty bands) and 10 min (68 empty bands, k·p interpolation between the k-points) on 4 vCPUs (Intel Xeon).", "Together these used 52 vCPU-minutes."]}}